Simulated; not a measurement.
{"formula": "MnSb2S4", "space_group": "Pnma", "property": "altermagnetism and spin splitting", "method": {"name": "r²SCAN", "program": "dft", "known_error": "Its classing of a given order agreed with a second analysis for all 137 antiferromagnets in our tests, so it is as sure as the calculated order and structure."}, "notes": ["These values belong to the calculated collinear order, which may well not be the real one, and another order would have others.", "The values leave out spin–orbit coupling.", "The remaining notes are on the crystal's structure and ground state.", "A real form can lie above another if it is made at high pressure or temperature. DFT can also misrank two forms, as r²SCAN puts rutile above anatase, and hcp Co above bcc.", "A non-collinear magnetic order, of which none was calculated, may be lower.", "r²SCAN can choose the wrong magnetic order, or give one to a crystal that really has none."], "caution": "The crystal's structure or ground state is in some doubt; see the notes after the results.", "values": {"is_altermagnet": false, "largest_spin_moment_within_a_sphere_μB": 4.29, "best_other_order_less_best_altermagnet_meV_per_magnetic_atom": -10}, "structure": {"cell": {"a": 11.601, "b": 3.811, "c": 14.648}, "sites": [["Mn", "4c", 0.1838, 0.25, 0.1644], ["Sb", "4c", 0.0412, 0.25, 0.6183], ["Sb", "4c", 0.3583, 0.25, 0.4433], ["S", "4c", 0.0744, 0.25, 0.3149], ["S", "4c", 0.1964, 0.25, 0.7284], ["S", "4c", 0.2735, 0.25, 0.007], ["S", "4c", 0.4547, 0.25, 0.5948]], "relaxed_in": "r²SCAN", "starting_structure": "a measured one from the Crystallography Open Database"}, "ground_state": {"method": "r²SCAN", "program": "dft", "energy_above_hull_meV_per_atom": 12, "magnetic_order": "antiferromagnetic"}, "notes_on_the_results": {"notes": ["In the calculated order, spins are opposed in all of the Mn–Mn pairs at 3.81 Å. The real crystal's pattern can be another.", "It isn't an altermagnet, since a translation takes one spin's atoms to the other's, which makes the two spins' bands the same at every k-point. Of the orders that were searched, the best altermagnet lies 10 meV per Mn higher. That compares the best order of each sort on the structure and k-points of the search's rougher runs, and so leaves out what each gains by relaxing.", "The remaining notes are on the crystal's structure and ground state.", "Another structure of this formula, one from the Materials Project in space group C2/m, lies 9 meV per atom below the crystal.", "Without a U, the gap in r²SCAN of a compound with moments on an open d shell can be several times too narrow."]}}